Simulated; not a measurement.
{"series": "recombinative desorption, as the reaction changes (crystal: Si; face: (001)-2×1; cover of the other sites: Cl; site: the two atoms of one dimer; site's atoms: Si and Ge)", "what_changes": "the reaction", "about": "These values are gathered from the members' own records, and the series may have further members that aren't given here. A pair of members is compared in the methods that have both. The methods disagree on it if two put it in opposite orders, each by more than any stated margin, and it's otherwise too close to tell if one is within that margin. Signs are counted likewise. A percentage is null where the mean size is within the margin. Agreement between methods doesn't show that they're right.", "quantities": [{"quantity": "the barrier from the lowest earlier minimum on the surface to the saddle, in eV", "methods_and_checks": [{"for": ["Br* + H* → HBr(g), at the two atoms of one dimer (Si–Br and Ge–H)", "I* + H* → HI(g), at the two atoms of one dimer (Si–I and Ge–H)"], "about": "Plane-wave PAW DFT on slabs in VASP 6.6.1, with no zero-point terms. A learned potential proposed the structures, r²SCAN+rVV10 converged them, and any other method is a single point on those. This sort of step missed our check against measurements. Against 6 measured barriers to the desorption of H₂ from Si, Ge and diamond, and of HCl and HBr from Ge, with zero-point terms added and the lowest of our mechanisms for each, r²SCAN+rVV10 was off by 0.33 eV on average (15% of their mean size), and too high in 4. On the same structures the error was 0.34 eV (15%) in HSE06-D3(BJ), 0.43 eV (19%) in rev-vdW-DF2, 0.49 eV (21%) in RPBE. Of 8 differences over 0.3 eV between those cases, r²SCAN+rVV10 had the right sign in 8, and was off by 0.63 eV (39%) on average. Most of the references rest on desorption peaks with an assumed prefactor, and are uncertain by about 15%. The largest misses, on diamond, are each for one mechanism. These checks, and any counts of repeated searches, are from calculations in our DFT code, another code. On our DFT code's structures for 81 cases, VASP's barriers and energies differed from that code's by a mean 0.016 eV in r²SCAN+rVV10 (1.4% of their mean size), by 0.009 eV or less in HSE06-D3(BJ) and RPBE (under 1%), and by 0.031 eV in rev-vdW-DF2 (3%). In the 38 quickest of 64 cases that were repeated whole, r²SCAN+rVV10's values differed by a median 0.013 eV (1%). But three of those searches ended with another path or site, and had values up to fourfold, or 1.5 eV, apart. RPBE has no dispersion term, so can put a state that dispersion binds, as it does a large adsorbed molecule, far too high. The methods' agreement is therefore also counted without it."}, {"for": ["CH₃* + H* → CH₄(g), at the two atoms of one dimer (Si–CH₃ and Ge–H)", "F* + H* → HF(g), at the two atoms of one dimer (Si–F and Ge–H)"], "about": "Plane-wave PAW DFT on slabs in VASP 6.6.1, with no zero-point terms. A learned potential proposed the structures, r²SCAN+rVV10 converged them, and any other method is a single point on those. This sort of step missed our check against measurements. Against 6 measured barriers to the desorption of H₂ from Si, Ge and diamond, and of HCl and HBr from Ge, with zero-point terms added and the lowest of our mechanisms for each, r²SCAN+rVV10 was off by 0.33 eV on average (15% of their mean size), and too high in 4. On the same structures the error was 0.34 eV (15%) in HSE06-D3(BJ), 0.43 eV (19%) in rev-vdW-DF2, 0.49 eV (21%) in RPBE. Of 8 differences over 0.3 eV between those cases, r²SCAN+rVV10 had the right sign in 8, and was off by 0.63 eV (39%) on average. Most of the references rest on desorption peaks with an assumed prefactor, and are uncertain by about 15%. The largest misses, on diamond, are each for one mechanism. These checks, and any counts of repeated searches, are from calculations in our DFT code, another code. On our DFT code's structures for 81 cases, VASP's barriers and energies differed from that code's by a mean 0.016 eV in r²SCAN+rVV10 (1.4% of their mean size), by 0.009 eV or less in HSE06-D3(BJ) and RPBE (under 1%), and by 0.031 eV in rev-vdW-DF2 (3%). In the 38 quickest of 64 cases that were repeated whole, r²SCAN+rVV10's values differed by a median 0.013 eV (1%). But three of those searches ended with another path or site, and had values up to fourfold, or 1.5 eV, apart. RPBE has no dispersion term, so can put a state that dispersion binds, as it does a large adsorbed molecule, far too high. The methods' agreement is therefore also counted without it. A value “on a cluster” is a hybrid's on the slab, corrected to the named method on a cluster that is cut from it, and so isn't independent of that hybrid's."}], "members": [{"member": "Br* + H* → HBr(g), at the two atoms of one dimer (Si–Br and Ge–H)", "note": "No path was found."}, {"member": "CH₃* + H* → CH₄(g), at the two atoms of one dimer (Si–CH₃ and Ge–H)", "note": "Its own record lists a doubt.", "r²SCAN+rVV10": 2.42, "HSE06-D3(BJ)": 2.44, "rev-vdW-DF2": 2.22, "RPBE": 2.26, "ωB97M-V on a cluster": 2.7}, {"member": "F* + H* → HF(g), at the two atoms of one dimer (Si–F and Ge–H)", "r²SCAN+rVV10": 2.48, "HSE06-D3(BJ)": 2.45, "rev-vdW-DF2": 2.23, "RPBE": 2.28, "ωB97M-V on a cluster": 2.59}, {"member": "I* + H* → HI(g), at the two atoms of one dimer (Si–I and Ge–H)", "note": "No path was found."}], "agreement": {"margin": 0.03, "all methods but RPBE and ωB97M-V on a cluster": {"on_each_member's_sign": {"agree": 2, "disagree": 0}, "on_each_pair's_order": {"agree": 0, "disagree": 0, "too_close_to_tell": 1}}, "all methods": {"on_each_member's_sign": {"agree": 2, "disagree": 0}, "on_each_pair's_order": {"agree": 0, "disagree": 1}}, "HSE06-D3(BJ) against r²SCAN+rVV10": {"on_each_member's_sign": {"agree": 2, "disagree": 0}, "on_each_pair's_order": {"agree": 0, "disagree": 0, "too_close_to_tell": 1}, "mean_difference": -0.005, "mean_absolute_difference_as_percent_of_the_mean_size": 1.0, "mean_absolute_difference_in_changes_between_members_as_percent_of_their_mean_size": 83.3}, "rev-vdW-DF2 against r²SCAN+rVV10": {"on_each_member's_sign": {"agree": 2, "disagree": 0}, "on_each_pair's_order": {"agree": 0, "disagree": 0, "too_close_to_tell": 1}, "mean_difference": -0.225, "mean_absolute_difference_as_percent_of_the_mean_size": 9.2, "mean_absolute_difference_in_changes_between_members_as_percent_of_their_mean_size": 83.3}, "RPBE against r²SCAN+rVV10": {"on_each_member's_sign": {"agree": 2, "disagree": 0}, "on_each_pair's_order": {"agree": 0, "disagree": 0, "too_close_to_tell": 1}, "mean_difference": -0.18, "mean_absolute_difference_as_percent_of_the_mean_size": 7.3, "mean_absolute_difference_in_changes_between_members_as_percent_of_their_mean_size": 66.7}, "ωB97M-V on a cluster against r²SCAN+rVV10": {"on_each_member's_sign": {"agree": 2, "disagree": 0}, "on_each_pair's_order": {"agree": 0, "disagree": 1}, "mean_difference": 0.195, "mean_absolute_difference_as_percent_of_the_mean_size": 8.0, "mean_absolute_difference_in_changes_between_members_as_percent_of_their_mean_size": 283.3}}}, {"quantity": "the largest rise on the whole way from the reactants to the products, any desorption included, in eV", "methods_and_checks": [{"for": ["Br* + H* → HBr(g), at the two atoms of one dimer (Si–Br and Ge–H)", "I* + H* → HI(g), at the two atoms of one dimer (Si–I and Ge–H)"], "about": "Plane-wave PAW DFT on slabs in VASP 6.6.1, with no zero-point terms. A learned potential proposed the structures, r²SCAN+rVV10 converged them, and any other method is a single point on those. This sort of step missed our check against measurements. Against 6 measured barriers to the desorption of H₂ from Si, Ge and diamond, and of HCl and HBr from Ge, with zero-point terms added and the lowest of our mechanisms for each, r²SCAN+rVV10 was off by 0.33 eV on average (15% of their mean size), and too high in 4. On the same structures the error was 0.34 eV (15%) in HSE06-D3(BJ), 0.43 eV (19%) in rev-vdW-DF2, 0.49 eV (21%) in RPBE. Of 8 differences over 0.3 eV between those cases, r²SCAN+rVV10 had the right sign in 8, and was off by 0.63 eV (39%) on average. Most of the references rest on desorption peaks with an assumed prefactor, and are uncertain by about 15%. The largest misses, on diamond, are each for one mechanism. These checks, and any counts of repeated searches, are from calculations in our DFT code, another code. On our DFT code's structures for 81 cases, VASP's barriers and energies differed from that code's by a mean 0.016 eV in r²SCAN+rVV10 (1.4% of their mean size), by 0.009 eV or less in HSE06-D3(BJ) and RPBE (under 1%), and by 0.031 eV in rev-vdW-DF2 (3%). In the 38 quickest of 64 cases that were repeated whole, r²SCAN+rVV10's values differed by a median 0.013 eV (1%). But three of those searches ended with another path or site, and had values up to fourfold, or 1.5 eV, apart. RPBE has no dispersion term, so can put a state that dispersion binds, as it does a large adsorbed molecule, far too high. The methods' agreement is therefore also counted without it."}, {"for": ["CH₃* + H* → CH₄(g), at the two atoms of one dimer (Si–CH₃ and Ge–H)", "F* + H* → HF(g), at the two atoms of one dimer (Si–F and Ge–H)"], "about": "Plane-wave PAW DFT on slabs in VASP 6.6.1, with no zero-point terms. A learned potential proposed the structures, r²SCAN+rVV10 converged them, and any other method is a single point on those. This sort of step missed our check against measurements. Against 6 measured barriers to the desorption of H₂ from Si, Ge and diamond, and of HCl and HBr from Ge, with zero-point terms added and the lowest of our mechanisms for each, r²SCAN+rVV10 was off by 0.33 eV on average (15% of their mean size), and too high in 4. On the same structures the error was 0.34 eV (15%) in HSE06-D3(BJ), 0.43 eV (19%) in rev-vdW-DF2, 0.49 eV (21%) in RPBE. Of 8 differences over 0.3 eV between those cases, r²SCAN+rVV10 had the right sign in 8, and was off by 0.63 eV (39%) on average. Most of the references rest on desorption peaks with an assumed prefactor, and are uncertain by about 15%. The largest misses, on diamond, are each for one mechanism. These checks, and any counts of repeated searches, are from calculations in our DFT code, another code. On our DFT code's structures for 81 cases, VASP's barriers and energies differed from that code's by a mean 0.016 eV in r²SCAN+rVV10 (1.4% of their mean size), by 0.009 eV or less in HSE06-D3(BJ) and RPBE (under 1%), and by 0.031 eV in rev-vdW-DF2 (3%). In the 38 quickest of 64 cases that were repeated whole, r²SCAN+rVV10's values differed by a median 0.013 eV (1%). But three of those searches ended with another path or site, and had values up to fourfold, or 1.5 eV, apart. RPBE has no dispersion term, so can put a state that dispersion binds, as it does a large adsorbed molecule, far too high. The methods' agreement is therefore also counted without it. A value “on a cluster” is a hybrid's on the slab, corrected to the named method on a cluster that is cut from it, and so isn't independent of that hybrid's."}], "members": [{"member": "Br* + H* → HBr(g), at the two atoms of one dimer (Si–Br and Ge–H)", "note": "No path was found."}, {"member": "CH₃* + H* → CH₄(g), at the two atoms of one dimer (Si–CH₃ and Ge–H)", "note": "Its own record lists a doubt.", "r²SCAN+rVV10": 2.42, "HSE06-D3(BJ)": 2.44, "rev-vdW-DF2": 2.22, "RPBE": 2.26, "ωB97M-V on a cluster": 2.7}, {"member": "F* + H* → HF(g), at the two atoms of one dimer (Si–F and Ge–H)", "r²SCAN+rVV10": 2.84, "HSE06-D3(BJ)": 2.65, "rev-vdW-DF2": 2.46, "RPBE": 2.28, "ωB97M-V on a cluster": 2.84}, {"member": "I* + H* → HI(g), at the two atoms of one dimer (Si–I and Ge–H)", "note": "No path was found."}], "agreement": {"margin": 0.03, "all methods but RPBE and ωB97M-V on a cluster": {"on_each_member's_sign": {"agree": 2, "disagree": 0}, "on_each_pair's_order": {"agree": 1, "disagree": 0}}, "all methods": {"on_each_member's_sign": {"agree": 2, "disagree": 0}, "on_each_pair's_order": {"agree": 0, "disagree": 0, "too_close_to_tell": 1}}, "HSE06-D3(BJ) against r²SCAN+rVV10": {"on_each_member's_sign": {"agree": 2, "disagree": 0}, "on_each_pair's_order": {"agree": 1, "disagree": 0}, "mean_difference": -0.085, "mean_absolute_difference_as_percent_of_the_mean_size": 4.0, "mean_absolute_difference_in_changes_between_members_as_percent_of_their_mean_size": 50.0}, "rev-vdW-DF2 against r²SCAN+rVV10": {"on_each_member's_sign": {"agree": 2, "disagree": 0}, "on_each_pair's_order": {"agree": 1, "disagree": 0}, "mean_difference": -0.29, "mean_absolute_difference_as_percent_of_the_mean_size": 11.0, "mean_absolute_difference_in_changes_between_members_as_percent_of_their_mean_size": 42.9}, "RPBE against r²SCAN+rVV10": {"on_each_member's_sign": {"agree": 2, "disagree": 0}, "on_each_pair's_order": {"agree": 0, "disagree": 0, "too_close_to_tell": 1}, "mean_difference": -0.36, "mean_absolute_difference_as_percent_of_the_mean_size": 13.7, "mean_absolute_difference_in_changes_between_members_as_percent_of_their_mean_size": 95.2}, "ωB97M-V on a cluster against r²SCAN+rVV10": {"on_each_member's_sign": {"agree": 2, "disagree": 0}, "on_each_pair's_order": {"agree": 1, "disagree": 0}, "mean_difference": 0.14, "mean_absolute_difference_as_percent_of_the_mean_size": 5.3, "mean_absolute_difference_in_changes_between_members_as_percent_of_their_mean_size": 66.7}}}, {"quantity": "the reaction energy, in eV", "methods_and_checks": [{"for": ["Br* + H* → HBr(g), at the two atoms of one dimer (Si–Br and Ge–H)", "I* + H* → HI(g), at the two atoms of one dimer (Si–I and Ge–H)"], "about": "Plane-wave PAW DFT on slabs in VASP 6.6.1, with no zero-point terms. A learned potential proposed the structures, r²SCAN+rVV10 converged them, and any other method is a single point on those. This sort of step missed our check against measurements. Against 6 measured barriers to the desorption of H₂ from Si, Ge and diamond, and of HCl and HBr from Ge, with zero-point terms added and the lowest of our mechanisms for each, r²SCAN+rVV10 was off by 0.33 eV on average (15% of their mean size), and too high in 4. On the same structures the error was 0.34 eV (15%) in HSE06-D3(BJ), 0.43 eV (19%) in rev-vdW-DF2, 0.49 eV (21%) in RPBE. Of 8 differences over 0.3 eV between those cases, r²SCAN+rVV10 had the right sign in 8, and was off by 0.63 eV (39%) on average. Most of the references rest on desorption peaks with an assumed prefactor, and are uncertain by about 15%. The largest misses, on diamond, are each for one mechanism. These checks, and any counts of repeated searches, are from calculations in our DFT code, another code. On our DFT code's structures for 81 cases, VASP's barriers and energies differed from that code's by a mean 0.016 eV in r²SCAN+rVV10 (1.4% of their mean size), by 0.009 eV or less in HSE06-D3(BJ) and RPBE (under 1%), and by 0.031 eV in rev-vdW-DF2 (3%). In the 38 quickest of 64 cases that were repeated whole, r²SCAN+rVV10's values differed by a median 0.013 eV (1%). But three of those searches ended with another path or site, and had values up to fourfold, or 1.5 eV, apart. RPBE has no dispersion term, so can put a state that dispersion binds, as it does a large adsorbed molecule, far too high. The methods' agreement is therefore also counted without it."}, {"for": ["CH₃* + H* → CH₄(g), at the two atoms of one dimer (Si–CH₃ and Ge–H)", "F* + H* → HF(g), at the two atoms of one dimer (Si–F and Ge–H)"], "about": "Plane-wave PAW DFT on slabs in VASP 6.6.1, with no zero-point terms. A learned potential proposed the structures, r²SCAN+rVV10 converged them, and any other method is a single point on those. This sort of step missed our check against measurements. Against 6 measured barriers to the desorption of H₂ from Si, Ge and diamond, and of HCl and HBr from Ge, with zero-point terms added and the lowest of our mechanisms for each, r²SCAN+rVV10 was off by 0.33 eV on average (15% of their mean size), and too high in 4. On the same structures the error was 0.34 eV (15%) in HSE06-D3(BJ), 0.43 eV (19%) in rev-vdW-DF2, 0.49 eV (21%) in RPBE. Of 8 differences over 0.3 eV between those cases, r²SCAN+rVV10 had the right sign in 8, and was off by 0.63 eV (39%) on average. Most of the references rest on desorption peaks with an assumed prefactor, and are uncertain by about 15%. The largest misses, on diamond, are each for one mechanism. These checks, and any counts of repeated searches, are from calculations in our DFT code, another code. On our DFT code's structures for 81 cases, VASP's barriers and energies differed from that code's by a mean 0.016 eV in r²SCAN+rVV10 (1.4% of their mean size), by 0.009 eV or less in HSE06-D3(BJ) and RPBE (under 1%), and by 0.031 eV in rev-vdW-DF2 (3%). In the 38 quickest of 64 cases that were repeated whole, r²SCAN+rVV10's values differed by a median 0.013 eV (1%). But three of those searches ended with another path or site, and had values up to fourfold, or 1.5 eV, apart. RPBE has no dispersion term, so can put a state that dispersion binds, as it does a large adsorbed molecule, far too high. The methods' agreement is therefore also counted without it. A value “on a cluster” is a hybrid's on the slab, corrected to the named method on a cluster that is cut from it, and so isn't independent of that hybrid's."}], "members": [{"member": "Br* + H* → HBr(g), at the two atoms of one dimer (Si–Br and Ge–H)", "r²SCAN+rVV10": 2.71, "HSE06-D3(BJ)": 2.73, "rev-vdW-DF2": 2.41, "RPBE": 1.91}, {"member": "CH₃* + H* → CH₄(g), at the two atoms of one dimer (Si–CH₃ and Ge–H)", "note": "Its own record lists a doubt.", "r²SCAN+rVV10": 1.7, "HSE06-D3(BJ)": 1.69, "rev-vdW-DF2": 1.42, "RPBE": 0.97, "ωB97M-V on a cluster": 1.77}, {"member": "F* + H* → HF(g), at the two atoms of one dimer (Si–F and Ge–H)", "r²SCAN+rVV10": 2.84, "HSE06-D3(BJ)": 2.65, "rev-vdW-DF2": 2.46, "RPBE": 2.19, "ωB97M-V on a cluster": 2.84}, {"member": "I* + H* → HI(g), at the two atoms of one dimer (Si–I and Ge–H)", "r²SCAN+rVV10": 2.7, "HSE06-D3(BJ)": 2.8, "rev-vdW-DF2": 2.42, "RPBE": 1.83}], "agreement": {"margin": 0.03, "all methods but RPBE and ωB97M-V on a cluster": {"on_each_member's_sign": {"agree": 4, "disagree": 0}, "on_each_pair's_order": {"agree": 3, "disagree": 2, "too_close_to_tell": 1}}, "all methods": {"on_each_member's_sign": {"agree": 4, "disagree": 0}, "on_each_pair's_order": {"agree": 3, "disagree": 3}}, "HSE06-D3(BJ) against r²SCAN+rVV10": {"on_each_member's_sign": {"agree": 4, "disagree": 0}, "on_each_pair's_order": {"agree": 3, "disagree": 2, "too_close_to_tell": 1}, "mean_difference": -0.02, "mean_absolute_difference_as_percent_of_the_mean_size": 3.2, "mean_absolute_difference_in_changes_between_members_as_percent_of_their_mean_size": 26.2}, "rev-vdW-DF2 against r²SCAN+rVV10": {"on_each_member's_sign": {"agree": 4, "disagree": 0}, "on_each_pair's_order": {"agree": 5, "disagree": 0, "too_close_to_tell": 1}, "mean_difference": -0.31, "mean_absolute_difference_as_percent_of_the_mean_size": 12.5, "mean_absolute_difference_in_changes_between_members_as_percent_of_their_mean_size": 9.3}, "RPBE against r²SCAN+rVV10": {"on_each_member's_sign": {"agree": 4, "disagree": 0}, "on_each_pair's_order": {"agree": 5, "disagree": 0, "too_close_to_tell": 1}, "mean_difference": -0.762, "mean_absolute_difference_as_percent_of_the_mean_size": 30.7, "mean_absolute_difference_in_changes_between_members_as_percent_of_their_mean_size": 21.3}, "ωB97M-V on a cluster against r²SCAN+rVV10": {"on_each_member's_sign": {"agree": 2, "disagree": 0}, "on_each_pair's_order": {"agree": 1, "disagree": 0}, "mean_difference": 0.035, "mean_absolute_difference_as_percent_of_the_mean_size": 1.5, "mean_absolute_difference_in_changes_between_members_as_percent_of_their_mean_size": 6.1}}}]}